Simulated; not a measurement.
{"formula": "Th2NiB10", "space_group": "Pbam", "property": "relaxed structure and formation energy", "method": {"name": "r²SCAN", "program": "our DFT code", "known_error": "On alloys and other crystals with few anions or none in our tests, it missed measured formation enthalpies by 0.05 eV per atom and volumes by 1.5% on average. Its competing phases and elements may have used one too. Put on one zero, their energies agreed within 0.13 meV per atom in nine of ten, but about one magnetic run in fifty ended in another state."}, "notes": ["A learned potential took the relaxation's first steps, and DFT finished it. No distortion of lower symmetry was looked for, except any that an order of spins or orbitals brings, so the crystal may be unstable against one.", "The values with spin–orbit coupling rest on a further run, with no atom moved. All the others leave it out. In our tests on ThN and ThTe, the coupling raised the formation energy by 0.01 eV per atom in our DFT code, but by 0.06 and 0.03 in VASP.", "The hull is built from a list of measured and predicted phases of these elements, in the same method. Most of those were relaxed by a learned potential and then loosely by DFT, which in a few left the potential's cell as it was.", "In our tests the cohesive energies of 22 transition metals missed by 0.4 eV per atom on average, and a compound carries its elements' errors in proportion.", "In our tests the cohesive energies of Th to Cm missed by up to 1 eV per atom.", "The states at the Fermi level are averaged over about 0.1 eV.", "A label such as B1 counts that element's sites, in the structure's order.", "The formation energy is relative to fcc Th, ferromagnetic fcc Ni and α-rhombohedral B.", "Our list of phases has no other structure of this formula, so none was compared.", "Thorium has no stable isotope, so this crystal is radioactive."], "values": {"formation_energy_eV_per_atom": -0.635, "energy_above_hull_meV_per_atom": 0, "cohesive_energy_eV_per_atom": 6.67, "band_gap_eV": 0.0, "states_at_fermi_level_per_eV_per_atom": 0.27, "unenhanced_sommerfeld_coefficient_mJ_per_K2_per_mol_of_atoms": 0.64, "density_g_per_cm3": 7.94, "volume_Å3_per_atom": 10.15, "magnetic_order": "none", "formation_energy_with_spin_orbit_eV_per_atom": -0.63, "band_gap_with_spin_orbit_eV": 0.0, "states_at_fermi_level_with_spin_orbit_per_eV_per_atom": 0.27, "dimensions_of_bonding": 3, "is_polar": false, "nearest_neighbours_Å": {"B–B": 1.67, "Ni–B": 2.11, "Th–B": 2.9}, "neighbours": {"Th": "20 B at 2.90 to 3.01 Å, 2 Ni at 3.11 Å and 3 Th (1 at 3.75 and 2 at 3.80 Å)", "Ni": "8 B (4 at 2.11, 2 at 2.12 and 2 at 2.16 Å) and 4 Th at 3.11 Å", "B1": "4 B (1 at 1.67, 1 at 1.76 and 2 at 1.77 Å), 1 Ni at 2.12 Å and 4 Th (2 at 2.90 and 2 at 3.01 Å)", "B2": "4 B (1 at 1.68, 1 at 1.76 and 2 at 1.79 Å), 1 Ni at 2.16 Å and 4 Th (2 at 2.90 and 2 at 2.96 Å)", "B3": "5 B (1 at 1.67, 2 at 1.76 and 2 at 1.77 Å) and 4 Th (2 at 2.93 and 2 at 2.94 Å)", "B4": "4 B (1 at 1.67, 2 at 1.77 and 1 at 1.79 Å), 1 Ni at 2.11 Å and 4 Th at 2.92 to 2.99 Å"}, "lowest_mixture_of_other_formulas": [{"formula": "ThB6", "space_group": "Pm-3m", "share_of_atoms": 0.538, "formation_energy_eV_per_atom": -0.528, "structure_is_from": "the Materials Project"}, {"formula": "ThNiB4", "space_group": "I4/mmm", "share_of_atoms": 0.462, "formation_energy_eV_per_atom": -0.64, "structure_is_by_analogy": true}], "energy_above_that_mixture_meV_per_atom": -56}, "measured": ["Measured at an unlisted temperature: a = 5.646 Å, b = 11.204 Å and c = 4.173 Å (Zeitschrift für Naturforschung B 50, 1195, 1995; COD 7209478). The relaxed volume is the same. In the measured cell, the relaxed fractional coordinates put every atom within 0.02 Å of its measured place.", "Measured: volume 10.15 Å³/atom (diffraction)."], "structure": {"cell": {"a": 5.641, "b": 11.2, "c": 4.178}, "sites": [["Th", "4g", 0.1938, 0.3639, 0], ["Ni", "2b", 0, 0, 0.5], ["B", "4h", 0.0351, 0.1882, 0.5], ["B", "4h", 0.1254, 0.5405, 0.5], ["B", "4h", 0.1534, 0.697, 0.5], ["B", "8i", 0.2005, 0.1135, 0.2001]], "relaxed_in": "r²SCAN", "before_relaxation": {"source": "a measured one from the Crystallography Open Database", "space_group": "Pbam", "cell": {"a": 5.646, "b": 11.204, "c": 4.173}, "sites": [["Th", "4g", 0.1947, 0.3639, 0], ["Ni", "2b", 0, 0, 0.5], ["B", "4h", 0.0353, 0.1889, 0.5], ["B", "4h", 0.124, 0.5411, 0.5], ["B", "4h", 0.1518, 0.6976, 0.5], ["B", "8i", 0.203, 0.1132, 0.198]]}}, "notes_on_the_results": {"notes": ["The relaxed crystal is itself among the listed phases, one from the Materials Project, and the Materials Project or the COD lists a sample in its space group.", "No lower state came from starting with parallel or opposed spins."]}, "run_times": {"relaxation_and_ground_state": ["The learned potential PET-OMat, first guess at the structure, which DFT may not use (26 atoms): 11 s on 4 vCPUs (AMD EPYC).", "Our DFT code, r²SCAN single point, 2 runs (26 atoms): 18 s (140 k-points, light settings) and 22 s (32 k-points, spin-polarised) on 4 vCPUs (AMD EPYC).", "Our DFT code, r²SCAN single point, 11 runs: from 7 s (26 atoms, 160 k-points, light settings) to 55 s (52 atoms, 84 k-points, spin-polarised, light settings) on 16 vCPUs (AMD EPYC), summing to 3.7 min.", "Our DFT code, r²SCAN relaxation (26 atoms, 168 k-points, 6 steps): 13 s on 16 vCPUs (AMD EPYC).", "Our DFT code, r²SCAN single point with band energies (26 atoms, 180 k-points, bands at 177 k-points): 20 s on 16 vCPUs (AMD EPYC).", "Our DFT code, r²SCAN single point with density of states (26 atoms, 72 k-points, 576-point k-mesh for the density of states): 9 s on 16 vCPUs (AMD EPYC).", "Our DFT code, r²SCAN+SOC single point with density of states (26 atoms, 72 k-points, 576-point k-mesh for the density of states): 43 s on 16 vCPUs (AMD EPYC).", "Together these used 86 vCPU-minutes."]}}